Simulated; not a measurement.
{"formula": "ZnWO4", "space_group": "P2_1/c", "property": "Seebeck coefficient against doping and temperature", "of": {"carriers": "electrons"}, "method": {"name": "Boltzmann equation at a constant relaxation time, on HSE06's bands with spin–orbit coupling, as our own script fitted them to its levels and r²SCAN's", "program": "The DFT code and BoltzTraP2 26.3.1", "known_error": "In our only tests with gaps over 1 eV in r²SCAN, on three oxides and TiCoSb, whose gaps reach 2.2 eV, it fell short of all 14 measured coefficients, typically by a third."}, "notes": ["BoltzTraP2 interpolated the bands from 400 k-points that symmetry leaves distinct, and misses further points near the edges by about 1 meV.", "Each mass is that of one parabolic band with as many electrons and the same conductivity or Seebeck coefficient.", "While one sign of carrier conducts, the coefficient depends on how the relaxation time changes with energy, and not on its length. The second set of values has scattering in proportion to the density of states, which in doped crystals missed measurements by more, nearly always falling short, and sometimes had the wrong sign.", "The highest power factor is sought among the dopings of 10¹⁷ to 10²¹ per cm³ that give the coefficient the carriers' own sign, and leave the Fermi level within 0.5 eV of the gap.", "Doping only moves the Fermi level in the static crystal's bands, which is crude at 10²¹ per cm³. Phonon drag and polarons are left out, and whether the crystal can be so doped or so heated isn't calculated."], "caution": "Some of these results are doubtful; see the notes after them.", "values": {"net_doping_per_cm3": [1e+18, 1e+19, 1e+20, 1e+21], "seebeck_coefficient_microvolt_per_K": {"300 K": [-499, -305, -136, -23], "600 K": [-592, -394, -203, -46], "900 K": [-636, -438, -242, -67]}, "seebeck_coefficient_with_scattering_by_density_of_states_microvolt_per_K": {"300 K": [-430, -239, -93, -19], "600 K": [-543, -347, -170, -38], "900 K": [-602, -405, -216, -55]}, "seebeck_coefficient_by_axis_microvolt_per_K": {"best conducting": {"300 K": [-502, -307, -138, -23], "600 K": [-594, -396, -205, -47], "900 K": [-638, -440, -244, -68]}, "second": {"300 K": [-499, -304, -135, -22], "600 K": [-591, -393, -202, -45], "900 K": [-635, -437, -241, -66]}, "third": {"300 K": [-445, -248, -64, 16], "600 K": [-509, -311, -115, 27], "900 K": [-544, -346, -148, 27]}}, "conductivity_over_relaxation_time_1e18_per_ohm_m_s": {"300 K": [0.053, 0.52, 5.1, 43], "600 K": [0.05, 0.49, 4.9, 42], "900 K": [0.047, 0.47, 4.7, 41]}, "conductivity_over_relaxation_time_by_axis_1e18_per_ohm_m_s": {"best conducting": {"300 K": [0.096, 0.95, 9.3, 81], "600 K": [0.092, 0.92, 9.1, 80], "900 K": [0.089, 0.89, 8.8, 79]}, "second": {"300 K": [0.059, 0.58, 5.6, 46], "600 K": [0.055, 0.55, 5.4, 46], "900 K": [0.053, 0.52, 5.2, 45]}, "third": {"300 K": [0.0033, 0.031, 0.2, 0.17], "600 K": [0.0018, 0.017, 0.13, 0.17], "900 K": [0.0011, 0.011, 0.088, 0.17]}}, "fermi_level_above_the_conduction_band_bottom_eV": {"300 K": [-0.08, -0.02, 0.07, 0.34], "600 K": [-0.22, -0.1, 0.04, 0.34], "900 K": [-0.39, -0.21, -0.01, 0.33]}, "conductivity_mass_in_electron_masses": {"300 K": [0.54, 0.54, 0.56, 0.66], "600 K": [0.57, 0.57, 0.58, 0.67], "900 K": [0.59, 0.59, 0.6, 0.68]}, "seebeck_mass_in_electron_masses": {"300 K": [1.0, 1.1, 1.1, 0.77], "600 K": [1.1, 1.1, 1.1, 0.77], "900 K": [1.0, 1.0, 0.99, 0.77]}, "highest_power_factor_over_relaxation_time_1e10_W_per_m_K2_s": {"300 K": 9.4, "600 K": 21, "900 K": 32}, "doping_at_that_power_factor_per_cm3": {"300 K": 1e+20, "600 K": 2e+20, "900 K": 3e+20}, "seebeck_coefficient_at_that_power_factor_microvolt_per_K": {"300 K": -126, "600 K": -158, "900 K": -164}, "gap_of_these_bands_eV": 2.03}, "structure": {"cell": {"a": 5.543, "b": 4.673, "c": 5.565, "beta": 112.39}, "sites": [["Zn", "2a", 0, 0, 0], ["W", "2d", 0.5, 0, 0.5], ["O", "4e", 0.1815, 0.1894, 0.3835], ["O", "4e", 0.3667, 0.7208, 0.6833]], "relaxed_in": "r²SCAN", "starting_structure": "a calculated one from the Alexandria database"}, "ground_state": {"method": "r²SCAN", "program": "dft", "energy_above_hull_meV_per_atom": 105, "magnetic_order": "none"}, "notes_on_the_results": {"notes": ["The bands are r²SCAN's, corrected by a fit to HSE06's own levels at 48 k-points. Near the edges the fit misses a point that is left out of it by about 6 meV, on average.", "The bands have a gap of 2.03 eV, against a gap of 1.08 eV in r²SCAN with spin–orbit coupling.", "Within 0.3 eV of their bottom, the conduction bands have minima at the zone-boundary point k = (0.5, 0, 0) (one valley). Here k is in the reciprocal axes of the conventional cell. Valleys with a barrier of under 15 meV between them count as one.", "The values without an axis are for grains of all orientations side by side. In so low a symmetry the axes are the conductivity's principal ones, which are found anew at each doping and temperature. It can conduct under 5% as well along the third as it does at best, so the coefficient there is of little use.", "The remaining notes are on the crystal's structure and ground state.", "The crystal lies 105 meV per atom above another structure of this formula, a measured one (COD 1520641) in space group P2/c.", "At its size, the gap in r²SCAN is typically 20 to 40% too narrow, by our tests, and can be under half the real one."]}, "run_times": {"this_property": ["r²SCAN+SOC single point with band energies, 8 runs (12 atoms, 64 k-points): from 4 s (bands at 12 k-points) to 27 s (bands at 86 k-points) on 16 vCPUs, summing to 1.9 min.", "Gaussian-process model of a hybrid's correction to the bands, 3 runs: 1 s each on 4 vCPUs (AMD EPYC), summing to 3 s.", "HSE06+SOC single point with band energies, 2 runs (12 atoms, 30 k-points, light settings): 45 s (bands at 20 k-points) and 89 s (bands at 16 k-points) on 16 vCPUs (Intel Xeon).", "BoltzTraP2, band interpolation and Boltzmann transport (12 atoms, 8 bands, 400 irreducible k-points): 5 s on 4 vCPUs (AMD EPYC).", "BoltzTraP2, band interpolation and search for valleys (12 atoms, 8 bands, 400 irreducible k-points): 3 s on 4 vCPUs (AMD EPYC).", "Together these used 67 vCPU-minutes."]}}